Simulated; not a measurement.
{"property": "migration barrier of a dopant or an impurity", "host": "Ir", "host_structure": "fcc", "guest": "Zn", "defect": "Zn on a site of Ir, paired with a vacancy of Ir", "definition": "The highest point of the lowest path that was found on which the guest can travel without end in at least one direction, counted from the defect's lowest form (a form is a relaxed local minimum). As for diffusion in equilibrium, the path needn't pass through that form, though a guest that starts there has to get out of it first. Only paths on which the vacancy stays within 3.9 Å of the guest's site count, so the path has any way that the vacancy needs round the guest as well as their exchange. It leaves out the energy to form the vacancy.", "method": "Plane-wave PAW DFT in our DFT code, on the host's r²SCAN lattice, with the supercell fixed and all atoms free. Forms were relaxed from many starts and joined by climbing-image elastic bands, in r²SCAN at 420 eV, in 108 sites with 2×2×2 k-points. In all it took 7 relaxations and 8 bands in r²SCAN. r²SCAN's barrier is from single points on the deciding structures, at 520 eV with 4×4×4 k-points. It has no spin polarisation. There is no zero-point, thermal, spin–orbit or added dispersion term.", "known_errors": "r²SCAN missed 10 measured activation energies of solutes in Cu and Al by 0.23 eV on average (at worst 0.56 too low). No other host was checked. The search can miss a lower form or path. A second one, with other random starts and twice the effort, moved 3 of 97 barriers by over 0.1 eV. VASP, on the same structures, came within 0.02 eV of 18 r²SCAN barriers of closed-shell defects in hosts with a gap, on average, and 0.11 at worst.", "migration_barrier_eV": {"r2SCAN": 2.43}, "r2SCAN_barrier_is_for_travel": "in all three dimensions", "highest_hop_in_which_the_guest_moves": {"top_over_the_lowest_form_eV": {"r2SCAN": 0.54}, "top_over_its_own_lower_end_in_r2SCAN_as_relaxed_eV": 0.61}, "diffusion_by_thermal_vacancies": {"about": "The activation energy is the formation energy, less the binding (positive if they attract), plus the migration barrier, all in r²SCAN.", "r2SCAN_vacancy_formation_eV": 1.58, "r2SCAN_binding_of_the_lowest_pair_eV": -0.03, "r2SCAN_activation_energy_eV": 4.04}, "directions": {"about": "These are r²SCAN's as relaxed, and those by extent count from form A. Directions and planes are in the conventional cell, and stand for their equivalents, which together may span more dimensions than one path does. All but the lowest had a lighter search, and so are upper bounds.", "r2SCAN_barriers_by_extent_of_travel_eV": {"in all three dimensions": 2.54}}, "path": {"about": "Structures and energies here are r²SCAN's as relaxed, before the final single points, and energies count from form A. A letter stands for all of a form's copies by symmetry, and a hop may be taken either way. Up to five of the lowest forms are listed, with those on the path. Other atoms than those named may lie well off their sites.", "forms": {"A": {"r2SCAN_energy_eV": 0.0, "is": "Zn on a site of Ir, with a site of Ir empty 2.7 Å from its own. Nearest to the guest are 11 Ir at 2.67 to 2.84 Å."}, "B": {"r2SCAN_energy_eV": 0.2, "is": "Zn on a site of Ir, with a site of Ir empty 3.8 Å from its own. Nearest to the guest are 12 Ir at 2.72 to 2.74 Å."}}, "hops": [{"hop": 1, "between": ["A", "A"], "largest_moves": "Ir by 2.7 Å", "r2SCAN_energies_along_it_eV": [0.0, 0.49, 1.95, 2.54, 2.15, 1.23, 0.49, 0.0], "is_the_highest": true}, {"hop": 2, "between": ["A", "A"], "largest_moves": "Zn by 2.5 Å", "r2SCAN_energies_along_it_eV": [0.0, 0.18, 0.51, 0.61, 0.49, 0.2, 0.0]}], "a_sequence_of_hops_that_repeats": [1, 2], "at_the_highest_saddle": "Nearest to the guest are 11 Ir at 2.47 to 2.86 Å."}, "r2SCAN_as_relaxed_by_sites_in_the_supercell_eV": {"108": 2.54}, "structures": {"about": "The cells are the host's r²SCAN ones. The atoms are those within 4.5 Å of the guest, in Å from it, as r²SCAN relaxed them. The saddle needn't lie beside the lowest form.", "space_group": "Fm-3m (225)", "conventional_cell_ang": [[3.844, 0.0, 0.0], [0.0, 3.844, 0.0], [0.0, 0.0, 3.844]], "supercell_ang": [[0.0, 0.0, 11.533], [11.533, 0.0, 0.0], [0.0, 11.533, 0.0]], "lowest_form": ["Zn 0.00 0.00 0.00", "Ir 1.84 -0.07 1.93", "Ir 1.84 -0.07 -1.93", "Ir -0.08 1.84 1.93", "Ir -0.08 1.84 -1.93", "Ir 1.84 -1.99 0.00", "Ir -1.99 1.84 0.00", "Ir -0.09 -2.01 -1.92", "Ir -0.09 -2.01 1.92", "Ir -2.01 -0.09 1.92", "Ir -2.01 -0.09 -1.92", "Ir -2.01 -2.01 0.00", "Ir 3.71 -0.06 0.00", "Ir -0.06 3.72 0.00", "Ir -0.09 -0.09 3.83", "Ir -0.09 -0.09 -3.83", "Ir -0.09 -3.92 0.00", "Ir -3.92 -0.09 0.00"], "highest_saddle": ["Zn 0.00 0.00 0.00", "Ir 2.04 0.98 0.98", "Ir -1.77 -1.88 0.07", "Ir -1.77 0.07 -1.88", "Ir 0.18 -1.87 -1.87", "Ir -1.75 2.01 0.06", "Ir -1.75 0.06 2.01", "Ir 2.11 -1.75 0.13", "Ir 2.11 0.13 -1.75", "Ir 0.19 2.01 -1.85", "Ir 0.19 -1.85 2.01", "Ir 0.07 2.02 2.02", "Ir -3.65 0.07 0.07", "Ir 0.20 -3.75 0.07", "Ir 0.20 0.07 -3.75", "Ir 0.18 0.05 3.90", "Ir 0.18 3.90 0.05", "Ir 4.14 0.02 0.02"]}, "warnings_in_any_run_including_those_set_aside": {"cutoff_below_recommended": "The cutoff of 420 eV is below the recommended 500 eV."}, "run_times": ["a stretch of the search, which is many r²SCAN relaxations and elastic bands, in our DFT code, 2 runs (107 atoms): 1,588 to 6,914 s each on 16 vCPUs (AMD EPYC).", "r²SCAN single point, at the higher cutoff and on the finer mesh, in our DFT code, 4 runs (107 atoms): 390 to 460 s each on 16 vCPUs (AMD EPYC).", "r²SCAN relaxation and single point of a cell without the pair, in our DFT code, 3 runs (107 to 108 atoms): 458 to 623 s each on 16 vCPUs (AMD EPYC)."]}